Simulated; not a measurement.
{"formula": "HfTcFeSb", "space_group": "F-43m", "property": "spin–orbit splittings at the band edges", "method": {"name": "r²SCAN with spin–orbit coupling", "program": "dft", "known_error": "In our tests on 11 semiconductors with no atom heavier than tellurium, r²SCAN's split-off energies were typically 5% under the measured ones (in Carrier and Wei, arXiv:cond-mat/0403409), while its gaps are usually too narrow, and its spin splittings have had only one test against measurement (Sakano et al., arXiv:1205.3005)."}, "notes": ["The bands, and so the gap, were made self-consistent with spin–orbit coupling, with no atom moved.", "Coordinates of k are in the reciprocal axes of the conventional cell.", "The remaining notes are on the crystal's structure and ground state.", "r²SCAN puts the magnetic metals Cr, Fe and Co too low in energy beside many of their compounds, so one that has been made can seem unstable, most of all where that element is among its competing phases."], "caution": "The crystal's structure or ground state is in some doubt; see the notes after the results.", "values": {"r²SCAN_gap_without_the_coupling_eV": 0.62, "r²SCAN_gap_with_the_coupling_eV": 0.6, "valence_top_at": "Γ", "conduction_bottom_at": "near k = (0.5, 0, 0)", "valence_split_off_energy_eV": 0.007, "valence_spin_splitting_meV": 0, "valence_spin_splitting_coefficient_α_eV_Å": "under 0.05", "conduction_spin_splitting_meV": 0}, "structure": {"cell": {"a": 6.31}, "sites": [["Hf", "4a", 0, 0, 0], ["Tc", "4c", 0.25, 0.25, 0.25], ["Fe", "4d", 0.75, 0.75, 0.75], ["Sb", "4b", 0.5, 0.5, 0.5]], "relaxed_in": "r²SCAN", "starting_structure": "a calculated one from the Open Quantum Materials Database"}, "ground_state": {"method": "r²SCAN", "program": "dft", "energy_above_hull_meV_per_atom": 169, "magnetic_order": "none"}, "notes_on_the_results": {"notes": ["Without the coupling, the valence edge at Γ is a threefold level. With it, the edge there is twofold, counting spins, and a fourfold level lies 7.0 meV lower, which is the split-off energy. The coupling has the reverse of its sign in p orbitals, so papers often give this energy a minus sign.", "Without the coupling, the conduction edge isn't a threefold level that lies clear of the other bands, so it gets no split-off energy.", "Spins at the valence edge: the band's two branches lie within 1 meV of each other. Near Γ they have no splitting that is linear in k, or one with a coefficient under 0.05 eV Å.", "Spins at the conduction edge: the band's two branches lie within 1 meV of each other. The edge is a valley away from the k-points at which time reversal makes them meet, so it has no linear coefficient.", "The remaining notes are on the crystal's structure and ground state.", "Without spin–orbit coupling, a narrow gap in r²SCAN of a compound of Sb, Te, Hg or Tl can be too wide as well as too narrow."]}, "run_times": {"this_property": ["r²SCAN+SOC single point with band energies (4 atoms, 6×6×6 k-mesh, with a search for the band edges over many further k-points): 20 s on 4 vCPUs (Intel Xeon)."]}}